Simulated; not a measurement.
{"formula": "K2HgThI6", "space_group": "R3", "property": "orbital make-up of the electronic states", "method": {"name": "r²SCAN+rVV10, with Löwdin's projections of the states", "program": "our DFT code", "known_error": "In our tests on 61 crystals, our DFT code and VASP agreed within 0.05 eV on a centre and 1 point on a share nine times in ten, but another choice of orbitals often changes a share by 10 to 60% of itself, and typically moves a centre by 0.1 eV, or by 0.3 for an early metal's d and 0.7 for a metal's p."}, "notes": ["Our DFT code projects the states on free atoms' orbitals, made orthogonal by Löwdin's method, and our own script averages over energy, so counts and shares are approximate.", "A shell's centre is the mean energy of the middle 80% of its filled states, over all its element's atoms, and its marks are the means around their 10% and 90% points. Its count includes its share of the bonds, so a formally empty shell has one too.", "Energies are from the valence-band top, and states are counted down to −12 eV, or −17 for K 3p, Hg 5d, Th 6d and I 5p. A shell may have gaps between its marks, so its centre is a mean and needn't be a level. Weight in a distant band can pull a mark far out, and the centre too.", "The shares of the highest filled and the lowest empty state are means over any states that are degenerate with them. Those within 0.3 eV can differ, since a flatter band nearby can outweigh that state.", "In reality the 5f states of Th are much changed by spin–orbit coupling and by correlation, which are left out, so their figures are only a rough guide.", "The d shell of Th is wide enough to take in part of the neighbours' states, so its weight in the filled states can be too high.", "The f shell of Th is empty in the free atom, so its count is mixed in from other states, and its weight in the filled states depends much on the projection.", "r²SCAN puts the empty f levels of Th too low, so their share of the lowest empty states can be too high.", "The remaining notes are on the crystal's structure and ground state.", "The gap of a halide in r²SCAN+rVV10 is typically 25 to 35% too narrow, by our tests.", "With spin–orbit coupling a gap in r²SCAN+rVV10 is usually too narrow, so it needn't be nearer the real one than the gap without."], "caution": "Some of these results are doubtful; see the notes after them.", "values": {"filled_shells": {"K 3p": {"electrons_per_atom": 6.0, "centre_eV": -13.12, "lower_mark_eV": -13.2, "upper_mark_eV": -13.0}, "Hg 5d": {"electrons_per_atom": 10.0, "centre_eV": -4.26, "lower_mark_eV": -4.3, "upper_mark_eV": -4.2}, "Th 6d": {"electrons_per_atom": 2.3, "centre_eV": null, "lower_mark_eV": null, "upper_mark_eV": -1.7}, "Th 5f": {"electrons_per_atom": 0.6, "centre_eV": -1.21, "lower_mark_eV": -2.9, "upper_mark_eV": -0.6}, "I 5p": {"electrons_per_atom": 5.4, "centre_eV": -1.54, "lower_mark_eV": -2.5, "upper_mark_eV": -0.8}}, "shares_within_0.3_eV_of_the_valence_band_top_percent": {"I 5p": 42, "Th 6d": 2, "Th 5f": 2, "the rest": 54}, "shares_within_0.3_eV_of_the_conduction_band_bottom_percent": {"Th 5f": 83, "Th 6d": 8, "I 5p": 5, "the rest": 5}, "shares_of_the_highest_filled_state_percent": {"I 5p": 39, "Th 5f": 5, "the rest": 56}, "shares_of_the_lowest_empty_state_percent": {"Th 5f": 94, "Th 6d": 3, "I 5p": 1, "the rest": 3}}, "structure": {"cell": {"a": 8.31, "c": 24.595}, "sites": [["K", "3a", 0, 0, 0], ["K", "3a", 0, 0, 0.4772], ["Hg", "3a", 0, 0, 0.1527], ["Th", "3a", 0, 0, 0.6519], ["I", "9b", 0.0276, 0.7139, 0.5788], ["I", "9b", 0.0536, 0.3505, 0.3916]], "relaxed_in": "r²SCAN+rVV10", "starting_structure": "a calculated one from the Alexandria database"}, "ground_state": {"method": "r²SCAN+rVV10", "program": "our DFT code", "energy_above_hull_meV_per_atom": 93, "magnetic_order": "none"}, "notes_on_the_results": {"notes": ["Part of Th 6d lies far down, among the s bands, which pull its lower mark down to −10.9 eV, and can pull its centre too, which comes out at −3.00 eV, so neither is given as a value.", "The highest energy at which K 3p holds most of the states is −13.00 eV, and the next band begins 1.00 eV above that.", "The rest of the states lies in shells that aren't named, such as most elements' outer s, or in no orbital, as between the atoms. At the valence-band top it is so large that the named shells are a poor description. Most metals' empty p shells aren't projected on, so their neighbours' counts and shares take in part of that weight.", "These states are calculated without spin–orbit coupling, which would split Hg 5d, I 5p, Th 5f and Th 6d."]}, "run_times": {"this_property": ["Our DFT code, r²SCAN+rVV10 single point with density of states (10 atoms, 4×4×4 k-mesh, 8×8×8 k-mesh for the density of states): 92 s on 16 vCPUs (Intel Xeon)."]}}